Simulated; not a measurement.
{"formula": "Ce2Ni12As7", "space_group": "P-6", "property": "relaxed structure and formation energy", "method": {"name": "r²SCAN", "program": "dft", "known_error": "On compounds other than oxides and halides in our tests, it missed measured formation enthalpies by 0.06 eV per atom and volumes by 1.6% on average. Its competing phases and elements may have used any of our builds. Put on one zero, their energies agreed within 0.13 meV per atom in nine of ten, but about one magnetic run in fifty ended in another state."}, "notes": ["A learned potential took the relaxation's first steps, and DFT finished it. No distortion of lower symmetry was looked for, except any that an order of spins or orbitals brings, so the crystal may be unstable against one.", "The hull is built from a list of measured and predicted phases of these elements, in the same method. Most of those were relaxed by a learned potential and then loosely by DFT, which in a few left the potential's cell as it was.", "In our tests the cohesive energies of 22 transition metals missed by 0.4 eV per atom on average, and a compound carries its elements' errors in proportion.", "The states at the Fermi level are averaged over about 0.1 eV.", "A label such as Ce1 counts that element's sites, in the structure's order.", "The formation energy is relative to fcc Ce, ferromagnetic fcc Ni and black As (not its usual form).", "Our list of phases has no other structure of this formula, so none was compared.", "r²SCAN leaves the 4f electron of trivalent Ce at the Fermi level, which can make an insulator a metal. A partly filled 4f shell has several states in r²SCAN, and a calculation can end in one that is up to 0.1 eV per atom above the lowest.", "r²SCAN can give a metal moments that are too large, or that the real one lacks, and can choose the wrong order.", "The moment on Ce is the spin alone, without the orbital moment, which opposes the spin and is usually larger."], "caution": "Some of these results are doubtful; see the notes after them.", "structure": {"cell": {"a": 9.322, "c": 3.88}, "sites": [["Ce", "1a", 0, 0, 0], ["Ce", "1d", "1/3", "2/3", 0.5], ["Ni", "3j", 0.1024, 0.391, 0], ["Ni", "3j", 0.3889, 0.2031, 0], ["Ni", "3k", 0.0412, 0.7577, 0.5], ["Ni", "3k", 0.558, 0.128, 0.5], ["As", "1e", "2/3", "1/3", 0], ["As", "3j", 0.0672, 0.6244, 0], ["As", "3k", 0.2673, 0.0347, 0.5]], "relaxed_in": "r²SCAN", "before_relaxation": {"source": "a calculated one from the Materials Project", "space_group": "P-6", "cell": {"a": 9.402, "c": 3.898}, "sites": [["Ce", "1a", 0, 0, 0], ["Ce", "1d", "1/3", "2/3", 0.5], ["Ni", "3j", 0.1006, 0.3847, 0], ["Ni", "3j", 0.389, 0.2067, 0], ["Ni", "3k", 0.0476, 0.7587, 0.5], ["Ni", "3k", 0.5517, 0.1221, 0.5], ["As", "1e", "2/3", "1/3", 0], ["As", "3j", 0.068, 0.6209, 0], ["As", "3k", 0.2655, 0.0396, 0.5]]}}, "values": {"formation_energy_eV_per_atom": -0.544, "energy_above_hull_meV_per_atom": 10, "cohesive_energy_eV_per_atom": 4.54, "band_gap_eV": 0.0, "states_at_fermi_level_per_eV_per_atom": 0.6, "unenhanced_sommerfeld_coefficient_mJ_per_K2_per_mol_of_atoms": 1.42, "density_g_per_cm3": 8.58, "volume_Å3_per_atom": 13.9, "magnetic_order": "ferromagnetic", "kind_of_order_is_decided_in_this_method": false, "net_moment_μB_per_formula_unit": 1.82, "dimensions_of_bonding": 3, "is_polar": false, "nearest_neighbours_Å": {"Ni–As": 2.24, "Ce–As": 3.02}, "neighbours": {"Ce1": "6 As at 3.04 Å, 12 Ni (9 at 3.14 and 3 at 3.27 Å) and 2 Ce at 3.88 Å [CeAs₆ trigonal prism; 3 more As at 3.85 Å]", "Ce2": "6 As at 3.02 Å, 9 Ni (6 at 3.08 and 3 at 3.23 Å) and 2 Ce at 3.88 Å [CeAs₆ trigonal prism; 3 more As at 3.78 Å]", "Ni1": "4 As (1 at 2.34, 1 at 2.36 and 2 at 2.39 Å), 5 Ni (1 at 2.51, 2 at 2.79 and 2 at 3.05 Å) and 3 Ce (2 at 3.08 and 1 at 3.27 Å) [NiAs₄ tetrahedron, angles 107 to 117°]", "Ni2": "4 As (1 at 2.24, 1 at 2.30 and 2 at 2.39 Å), 7 Ni (1 at 2.51, 2 at 2.69 and 4 at 2.80 Å) and 1 Ce at 3.14 Å [NiAs₄ tetrahedron, angles 95 to 114°]", "Ni3": "4 As (3 at 2.38 and 1 at 2.44 Å), 5 Ni (1 at 2.65, 2 at 2.69 and 2 at 2.79 Å) and 3 Ce (2 at 3.14 and 1 at 3.23 Å) [NiAs₄ tetrahedron, angles 107 to 115°]", "Ni4": "5 As (1 at 2.40, 2 at 2.55 and 2 at 2.66 Å) and 7 Ni (1 at 2.65, 4 at 2.80 and 2 at 2.87 Å)", "As1": "9 Ni (3 at 2.24 and 6 at 2.55 Å)", "As2": "7 Ni at 2.30 to 2.66 Å and 2 Ce at 3.02 Å", "As3": "7 Ni at 2.38 to 2.44 Å and 2 Ce at 3.04 Å"}, "lowest_mixture_of_other_formulas": [{"formula": "CeNi5As3", "space_group": "Cmcm", "share_of_atoms": 0.857, "formation_energy_eV_per_atom": -0.604, "structure_is_from": "Alexandria"}, {"formula": "Ni12As5", "space_group": "I4/m", "share_of_atoms": 0.099, "formation_energy_eV_per_atom": -0.224, "structure_is_by_analogy": true}, {"formula": "Ni11As8", "space_group": "P4_12_12", "share_of_atoms": 0.044, "formation_energy_eV_per_atom": -0.309, "structure_is_from": "the Materials Project"}], "energy_above_that_mixture_meV_per_atom": 10}, "notes_on_the_results": {"notes": ["Through its 6 As, each Ce shares faces with 2 Ce, edges with 12 Ni, and corners with 18 Ni. Through their 4 As, Ni1 and Ni3 each share edges with 3 Ce and 5 Ni, and corners with 2 Ce and 14 Ni (Ni–As–Ni 106 to 151°). Through its 4 As, Ni2 shares edges with 1 Ce and 7 Ni, and corners with 4 Ce and 12 Ni (Ni–As–Ni 108 to 151°). Through its 5 As, Ni4 shares edges with 1 Ce and 11 Ni, and corners with 4 Ce and 12 Ni (Ni–As–Ni 106 to 142°).", "The relaxed crystal is itself among the listed phases, one from the Materials Project, and the Materials Project or the COD lists a sample in its space group.", "The magnetic order is undecided, since an order that lay near or below parallel spins in rougher runs has no final run on this structure.", "Relaxing the crystal in its magnetic order failed or led to another order, so its structure is not its own minimum.", "The magnetic order is in doubt, since the runs that ranked the orders may have filled the orbitals differently.", "A distortion to a lower symmetry shifts atoms by up to 0.02 Å, which is averaged out in the structure that is given."]}, "run_times": {"relaxation_and_ground_state": ["r²SCAN single point (21 atoms, 54 k-points, spin-polarised): 7.3 min on 4 vCPUs (AMD EPYC).", "r²SCAN single point, 12 runs (spin-polarised): from 3.2 min (21 atoms, 250 k-points, light settings) to 3.9 h (42 atoms, 195 k-points) on 16 vCPUs, summing to 13 h.", "r²SCAN single point, 2 runs (spin-polarised): 20 min (21 atoms, 294 k-points) and 2.4 h (42 atoms, 180 k-points, light settings) on 32 vCPUs.", "r²SCAN relaxation, 2 runs (21 atoms, 160 k-points, spin-polarised, 6 steps): 11 min each on 16 vCPUs (AMD EPYC).", "r²SCAN relaxation (42 atoms, 72 k-points, spin-polarised, 9 steps): 4.7 h on 32 vCPUs (Intel Xeon).", "r²SCAN single point (21 atoms, 250 k-points, light settings): 16 s on 16 vCPUs (AMD EPYC).", "r²SCAN single point (84 atoms, 144 k-points, spin-polarised, light settings): 40 min on 32 vCPUs (Intel Xeon).", "r²SCAN relaxation, with its SCF unconverged, 4 runs (42 atoms, spin-polarised): from 31 min (72 k-points) to 4.2 h (72 k-points, 6 steps) on 16 vCPUs (AMD EPYC), summing to 6.9 h.", "r²SCAN single point, with its SCF unconverged, 3 runs (spin-polarised): from 16 min (21 atoms, 294 k-points) to 1.8 h (42 atoms, 195 k-points) on 16 vCPUs (AMD EPYC), summing to 3.8 h.", "r²SCAN single point, out of memory, 3 runs (42 atoms, 195 k-points, spin-polarised): 5 to 7 s each on 32 vCPUs (AMD EPYC), summing to 17 s.", "r²SCAN relaxation, out of memory, 2 runs (42 atoms, spin-polarised): 13 s (195 k-points) and 16 s (72 k-points) on 32 vCPUs (AMD EPYC).", "r²SCAN relaxation, unfinished (42 atoms, 195 k-points, spin-polarised): 5.1 h on 16 vCPUs (AMD EPYC).", "r²SCAN single point with band energies, with its SCF unconverged, 2 runs (21 atoms, 294 k-points, bands at 228 k-points, spin-polarised): 23 to 60 min each on 16 vCPUs (Intel Xeon).", "r²SCAN single point with band energies (21 atoms, 294 k-points, bands at 228 k-points, spin-polarised): 35 min on 32 vCPUs (Intel Xeon).", "Together these used 766 vCPU-hours."]}}